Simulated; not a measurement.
{"formula": "La2Ag3", "space_group": "I4/mmm", "property": "optical response and colour of a metal", "method": {"name": "r²SCAN", "program": "dft", "known_error": "In our tests on 21 metals, its reflectance near 633 nm missed the measured one by 4 percentage points in the median, but by 19 to 28 in copper, TiN and AuAl₂, and in an earlier test by 38 in VN."}, "notes": ["The spectrum is that of independent particles, without local fields or spin–orbit coupling. The free electrons' damping isn't calculated, but taken as 0.1 eV. The transitions between bands are smeared by 0.1 eV, and their lifetimes, which would smooth peaks and dips, are left out.", "A reflectance is a flat surface's at normal incidence, and the colour is that of its mirror reflection in daylight. They and ε are means over polarisations. The film is free-standing and has that mean ε, and the sunlight is AM1.5G. The sphere is far smaller than the wavelength, and a value for a range is a mean over photon energy.", "r²SCAN puts the filled d bands of Ag too high, so any transitions from them begin too low, in a true metal by some tenths of an eV. r²SCAN misplaces the f levels of La, so the transitions from or to them are unreliable.", "The lowest plasmon is taken as the first energy at which ε₁ rises through zero with an ε₂ under 2, or under 5 if that zero is sharp. The strongest peak of energy loss can lie far higher. Over 8 eV ε₁ often grazes zero, so the plasmon can be many eV wide, and another zero could have counted. Its energy hasn't been tested against measurement."], "structure": {"cell": {"a": 3.783, "c": 17.833}, "sites": [["La", "4e", 0, 0, 0.391], ["Ag", "2a", 0, 0, 0], ["Ag", "4e", 0, 0, 0.2132]], "relaxed_in": "r²SCAN", "starting_structure": "a calculated one from the Alexandria database"}, "values": {"unscreened_plasma_energy_of_free_electrons_eV": 3.77, "least_unscreened_plasma_energy_over_polarisations_eV": 3.27, "polarisation_of_plasmon_and_onset": "across c", "lowest_plasmon_eV": 10.36, "interband_onset_eV": null, "reflectance_percent": {"450 nm": 49, "550 nm": 55, "633 nm": 58, "650 nm": 58}, "permittivity_at_633_nm": {"ε1": -5.1, "ε2": 17}, "interband_ε2": {"0.5 eV": 54, "0.75 eV": 36, "1 eV": 22, "1.25 eV": 24, "1.5 eV": 20, "2 eV": 16, "3 eV": 8.3, "5 eV": 5.5}, "plasmonic_quality_−ε1/ε2_at_633_nm": 0.29, "colour_CIELAB": {"L*": 79, "a*": 2, "b*": 5, "C*": 6}, "sunlight_absorbed_by_an_opaque_piece_percent": 43, "daylight_through_a_10_nm_film_percent": 32, "width_of_hyperbolic_range_eV": 0.0, "absorption_of_a_small_sphere_in_water_um2_per_um3": {"400 to 700 nm": 24, "700 to 1350 nm": 6.5}, "mean_interband_ε2_from_800_to_2500_nm": 28}, "ground_state": {"method": "r²SCAN", "program": "dft", "energy_above_hull_meV_per_atom": 47, "magnetic_order": "none"}, "notes_on_the_results": {"notes": ["The free electrons' plasma energy is 3.77 eV (4.0 across c and 3.3 along c). The plasmon is given for light polarised across c, where the crystal conducts best. That polarisation's ε₁ first rises through zero at 1.54 eV, but with an ε₂ of 17 that is too damped to count as a plasmon. The lowest zero that is sharp, or has little loss, is the plasmon at 10.36 eV.", "Up to 8 eV, the mean ε₂ of the transitions between bands has a local peak of 6.2 at 6.2 eV. For light polarised across c, the ε₂ of the transitions between bands is already over 1 at 0.3 eV, the lowest energy that is looked at, so no onset is given. A clear window, in which it stays under 1 just above the plasmon, is looked for only where the plasmon lies under 5 eV.", "At 633 nm, depending on the polarisation, it reflects 59% across c and 56% along c, a contrast of 3 points.", "The absorption of a small sphere of it in water has no strong, clear peak between 0.5 and 5 eV, but rises to 70 μm² per μm³ by 5 eV. The sphere's plasmon needs ε₁ near −3.5 and a small ε₂.", "From 4.46 eV to 5.21 eV, ε₁ is negative for one polarisation and positive for another, and that is the widest of several such stretches. But to count as hyperbolic it has to be larger in size than ε₂ in both, and no such range is 0.05 eV wide. Within that stretch it comes nearest at 4.72 eV, where ε is −0.69 + 5.7i across c and 0.71 + 5.4i along c.", "The remaining notes are on the crystal's structure and ground state.", "Another structure of this formula, one from Alexandria in space group Cmcm, lies 28 meV per atom below the crystal."]}, "run_times": {"this_property": ["r²SCAN single point with independent-particle optics (5 atoms, 512 k-points, 101 bands, k·p interpolation between the k-points): 70 s on 4 vCPUs (Intel Xeon)."]}}